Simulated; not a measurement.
{"formula": "La2NiIn8", "space_group": "P4/mmm", "property": "orbital make-up of the electronic states", "method": {"name": "r²SCAN, with Löwdin's projections of the states", "program": "our DFT code", "known_error": "In our tests on 61 crystals, our DFT code and VASP agreed within 0.05 eV on a centre and 1 point on a share nine times in ten, but another choice of orbitals often changes a share by 10 to 60% of itself, and typically moves a centre by 0.1 eV, or by 0.3 for an early metal's d and 0.7 for a metal's p."}, "notes": ["Our DFT code projects the states on free atoms' orbitals, made orthogonal by Löwdin's method, and our own script averages over energy, so counts and shares are approximate.", "A shell's centre is the mean energy of the middle 80% of its filled states, over all its element's atoms, and its marks are the means around their 10% and 90% points. Its count includes its share of the bonds, so a formally empty shell has one too.", "Energies are from the Fermi level, and states are counted down to −12 eV, or −17 for La 5d, In 5s and In 5p. A shell may have gaps between its marks, so its centre is a mean and needn't be a level. Weight in a distant band can pull a mark far out, and the centre too.", "Densities of states are of both spins, and are converged to about 5%, except beside narrow peaks and in dips. Those at the Fermi level are averaged over about 0.1 eV, so beside a steep edge they take in its tail.", "The rest of the states lies in shells that aren't named, such as most elements' outer s, or in no orbital, as between the atoms. Most metals' empty p shells aren't projected on, so their neighbours' counts and shares take in part of that weight.", "The d shell of La is wide enough to take in part of the neighbours' states, so its weight in the filled states and at the Fermi level can be too high.", "The f shell of La is empty in the free atom, so its count is mixed in from other states, and its weight in the filled states and at the Fermi level depends much on the projection.", "These states are calculated without spin–orbit coupling, which would split In 5p."], "values": {"filled_shells": {"La 5d": {"electrons_per_atom": 2.5, "centre_eV": -2.28, "lower_mark_eV": -5.8, "upper_mark_eV": -0.5}, "La 4f": {"electrons_per_atom": 0.1, "centre_eV": -1.2, "lower_mark_eV": -3.9, "upper_mark_eV": -0.1}, "Ni 3d": {"electrons_per_atom": 8.9, "centre_eV": -1.86, "lower_mark_eV": -2.7, "upper_mark_eV": -1.1}, "In 5s": {"electrons_per_atom": 1.1, "centre_eV": -5.39, "lower_mark_eV": -8.0, "upper_mark_eV": -2.3}, "In 5p": {"electrons_per_atom": 1.9, "centre_eV": -2.85, "lower_mark_eV": -6.9, "upper_mark_eV": -0.7}}, "states_at_the_fermi_level_per_eV_per_atom": 0.43, "mean_states_per_eV_per_atom_in_ranges_from_the_fermi_level": {"−1.5 to 0 eV": 0.59, "−0.3 to 0 eV": 0.41, "0 to 0.3 eV": 0.43, "0 to 1.5 eV": 0.47}, "shares_at_the_fermi_level_percent": {"In 5p": 46, "La 5d": 23, "In 5s": 12, "Ni 3d": 11, "La 4f": 5, "the rest": 3}, "states_at_the_fermi_level_per_eV_per_atom_of_its_element": {"La 5d": 0.54, "La 4f": 0.13, "Ni 3d": 0.5, "In 5s": 0.07, "In 5p": 0.27}}, "structure": {"cell": {"a": 4.706, "c": 12.372}, "sites": [["La", "2g", 0, 0, 0.306], ["Ni", "1a", 0, 0, 0], ["In", "2e", 0, 0.5, 0.5], ["In", "2h", 0.5, 0.5, 0.3044], ["In", "4i", 0, 0.5, 0.1166]], "relaxed_in": "r²SCAN", "starting_structure": "a calculated one from the Alexandria database"}, "ground_state": {"method": "r²SCAN", "program": "our DFT code", "energy_above_hull_meV_per_atom": 8, "magnetic_order": "none"}, "notes_on_the_results": {"notes": ["Within 1.5 eV of the Fermi level the density of states, per eV and atom and averaged over about 0.1 eV, is highest (1.23) at the lower end of that range. Within 1.5 eV of the Fermi level it is lowest (0.38) at −0.30 eV."]}, "run_times": {"this_property": ["Our DFT code, r²SCAN single point with density of states (11 atoms, 192 k-points, 1,176-point k-mesh for the density of states): 29 s on 16 vCPUs (AMD EPYC)."]}}